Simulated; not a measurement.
{"subject": "a clean grain boundary", "material": "Nb (bcc)", "boundary": "Σ7 (321)[-111] symmetric tilt boundary", "method": "Plane-wave PAW DFT in our DFT code, at 0 K, without vibrations or spin–orbit coupling. The cell is a periodic bicrystal of 32 atoms, with two equivalent boundaries about 14 Å apart. r²SCAN relaxed its atoms (to 0.01 eV/Å, from a shaken start in place of the program's test for saddles) and its third vector, with the other two held at r²SCAN's bulk lattice. The boundary's energy is the bicrystal's excess over the perfect crystal, on the same k-points in the plane. The work of separation is the energy to part one boundary into two faces in the same repeat, so it has no plastic work and no larger reconstruction. The faces are as the cut leaves them, and may keep part of the boundary. r²SCAN relaxed the faces on a coarser mesh, and their energy is on the bicrystal's. The values in PBEsol and RPBE are single points on r²SCAN's structures, scaled evenly to each method's own bulk volume. The bicrystal's mesh has 156 k-points, a Gaussian smearing of 0.15 eV is extrapolated to none, and the smooth cutoff's middle is 450 eV in r²SCAN, 450 eV in PBEsol and 450 eV in RPBE. The search for lower electronic states was on for these energies.", "search": "Potentials only proposed the structures. 2,195 trials, many with annealing, varied the grains' slide and the boundary's number of atoms, in repeats of up to 4 coincidence cells. Most ran on the learned potential NEP89, and the learned potential PET-MAD ranked the best. The first two searches, which were independent, ended on the same energy. r²SCAN relaxed 4 candidates, and this is the lowest that ended soundly, or the simplest within 0.003 J/m² plus 0.7% of it. The cut is the weakest that the potential found among 14 flat and wavy ones.", "lab_check": "This sort missed its lab check, of clean boundaries in metals. The median of three of our higher-energy boundaries stood for a polycrystal. The energies were measured hot, and ours are at 0 K. Works of separation are unchecked.", "our_tests": "These are of samples from all our crystals. Of 62 boundaries searched again, about three times as long and from other seeds, 4 fell by 3 to 5% in energy and no other by over 1%. In 30, grains 1.7 times as thick changed the energy by 1.3% on average (at most 6.5%), and the excess volume by 0.03 Å (10% of its mean). Relaxing 13 again, with no symmetry and the program's own tolerances and test for saddles, left 12 within 0.5%, while one grain of the other transformed. On six, VASP's r²SCAN was within 3% of our DFT code's in the work of separation, and in the energy within 4%, or 0.003 J/m² for a twin of 0.02.", "doubts": ["Some of these results are doubtful; see the notes after them."], "geometry": {"relation": "The upper grain is the lower one turned by 180° about the boundary's normal.", "disorientation_deg": 38.2, "lower_grain's_directions": {"x": "[-111]", "y": "[1-45]"}, "r²SCAN_lattice_constants_A": [3.303, 3.303, 3.303], "in_series": ["symmetric tilt about [-111], at 38.2° (the tilt angle, which is 0° on (110))", "symmetric tilt about [11-2], at 135.6° (the tilt angle, which is 0° on (1-10))"]}, "boundary_energy_J_m2": {"r²SCAN": 1.003, "PBEsol": 1.081, "RPBE": 0.975}, "work_of_separation_J_m2": {"r²SCAN": 3.88, "PBEsol": 4.03, "RPBE": 3.32}, "agreement": "The methods agree on the sign of the boundary's energy, and span 11% of r²SCAN's value. The methods agree on the sign of the work of separation, and span 18% of r²SCAN's value.", "r²SCAN_plain_faces": {"about": "r²SCAN relaxed the perfect crystal's slab, 14 Å thick or more and in its smallest repeat, at the flat cut on this plane that the potential found weakest. Where the grains' planes differ, it's the mean of their two slabs. The work to those faces is the work of that cleaving less the boundary's energy.", "work_of_cleaving_the_perfect_crystal_J_m2": 4.88, "work_of_separation_to_those_faces_J_m2": 3.87}, "r²SCAN_form": {"about": "A bond joins atoms within 3.99 Å. An atom is disturbed if its nearest shells, of twelve or more atoms, lie, as a root mean square, over a tenth of the shortest bond from their places in either grain. A hole's radius is the distance from its middle to the nearest nucleus. Counts are for one boundary.", "excess_volume_A3_per_A2": 0.1, "repeat_in_coincidence_cells": 1, "repeat's_area_A2": 20.4, "the_boundary's_plane_is": "no mirror or glide plane", "disturbed_atoms_per_nm2": 29.4, "net_bonds_missing_per_nm2": 0.0, "bonds_cut_in_separation_per_nm2": 58.8, "shortest_distances_A": {"bicrystal": {"Nb–Nb": 2.6}, "bulk": {"Nb–Nb": 2.86}}, "roomiest_hole's_radius_A": {"bicrystal": 2.04, "bulk": 1.85}}, "r²SCAN_sites": {"about": "The 11 most disturbed of the boundary's unlike sites, and then the bulk's.", "columns": ["element", "height_over_the_boundary_A", "in_each_repeat", "bonds", "shortest_bond_A", "mean_bond_A", "voronoi_volume_A3", "bader_charge_e"], "rows": [["Nb", -0.4, 1, 13, 2.6, 3.01, 17.2, -0.16], ["Nb", -0.59, 1, 15, 2.73, 3.19, 19.9, 0.11], ["Nb", -1.89, 1, 14, 2.66, 3.07, 18.2, 0.01], ["Nb", 2.04, 1, 13, 2.63, 3.0, 17.4, -0.09], ["Nb", 0.91, 1, 14, 2.8, 3.08, 18.0, -0.03], ["Nb", 2.4, 1, 15, 2.77, 3.16, 19.3, 0.08], ["Nb", -2.81, 1, 14, 2.6, 3.06, 18.0, -0.01], ["Nb", 3.58, 1, 14, 2.75, 3.04, 17.9, 0.03], ["Nb", -3.55, 1, 14, 2.66, 3.07, 18.2, -0.02], ["Nb", 4.47, 1, 14, 2.63, 3.06, 17.9, -0.01], ["Nb", 5.26, 1, 14, 2.75, 3.06, 18.2, 0.0], ["Nb", "bulk", null, 14, 2.86, 3.05, 18.0, 0.0]]}, "r²SCAN_other_forms": [{"repeat_in_coincidence_cells": 2, "boundary_energy_J_m2": 1.01, "excess_volume_A3_per_A2": 0.09}, {"repeat_in_coincidence_cells": 2, "boundary_energy_J_m2": 1.013, "excess_volume_A3_per_A2": 0.09}], "r²SCAN_structure": {"about": "The relaxed bicrystal, in Cartesian Å. One boundary lies at z = 14.22, and the other at about 0.", "cell": [[2.861, 0.0, 0.0], [-0.954, 7.136, 0.0], [0.0, 0.0, 28.442]], "atoms": ["Nb 0.62 4.80 0.91", "Nb 0.74 0.12 2.04", "Nb -0.34 2.64 2.40", "Nb 1.57 5.08 3.58", "Nb 1.62 0.57 4.47", "Nb 0.65 3.10 5.26", "Nb -0.29 5.58 6.25", "Nb 2.58 1.05 7.04", "Nb 1.63 3.57 7.96", "Nb 0.67 6.11 8.88", "Nb 0.69 1.58 9.68", "Nb -0.27 4.08 10.67", "Nb 1.60 6.61 11.41", "Nb 1.79 2.17 12.33", "Nb 0.58 4.60 13.63", "Nb -0.44 7.12 13.82", "Nb 1.29 2.33 15.13", "Nb 1.17 7.02 16.26", "Nb 2.25 4.50 16.62", "Nb 0.34 2.06 17.80", "Nb 0.29 6.57 18.70", "Nb 1.25 4.04 19.48", "Nb 2.20 1.55 20.47", "Nb -0.67 6.08 21.26", "Nb 0.28 3.57 22.18", "Nb 1.23 1.03 23.10", "Nb 1.22 5.56 23.90", "Nb 2.17 3.05 24.89", "Nb 0.31 0.52 25.63", "Nb 0.12 4.97 26.55", "Nb 1.33 2.54 27.85", "Nb 2.35 0.01 28.04"]}, "notes_on_the_results": {"doubts": ["With all its atoms free, the cleaved cell's thin grains or its second boundary changed, and r²SCAN's work of separation was 3.87 J/m². So the half of it around that boundary was held, which can leave the work a few per cent high.", "In r²SCAN the cleaved cell is spin-polarised."]}, "run_times": ["search for the boundary's low forms, on the learned potential NEP89 (in LAMMPS) and the learned potential PET-MAD, 2 runs: 287 to 330 s each on 16 vCPUs (Intel Xeon).", "r²SCAN relaxation of the bulk, in our DFT code (1 atoms): 16 s on 16 vCPUs (AMD EPYC).", "r²SCAN relaxation of one form of the boundary, with single points of it and of the perfect crystal, in our DFT code, 2 runs (30 to 32 atoms): 245 to 246 s each on 8 vCPUs (AMD EPYC).", "r²SCAN relaxation of one form of the boundary, with single points of it and of the perfect crystal, in our DFT code, 2 runs (58 to 60 atoms): 404 to 703 s each on 16 vCPUs (AMD EPYC).", "r²SCAN single points of the bicrystal and the perfect crystal, in our DFT code, 3 runs (32 to 60 atoms): 465 to 826 s each on 16 vCPUs (AMD EPYC 9755, Intel Xeon).", "search for the weakest cut, on the learned potential PET-MAD, 2 runs (32 atoms): 26 to 48 s each on 16 vCPUs (AMD EPYC, Intel Xeon).", "r²SCAN relaxation and single point of the cleaved cell, in our DFT code, 2 runs (32 atoms): 761 to 1,989 s each on 16 vCPUs (AMD EPYC, Intel Xeon).", "PBEsol relaxation of the bulk, in our DFT code (1 atoms): 12 s on 16 vCPUs (AMD EPYC).", "PBEsol single points of the bicrystal and the perfect crystal, in our DFT code (32 atoms): 489 s on 8 vCPUs (Intel Xeon).", "PBEsol single point of the cleaved cell, in our DFT code (32 atoms): 242 s on 16 vCPUs (AMD EPYC 9755).", "RPBE relaxation of the bulk, in our DFT code (1 atoms): 12 s on 16 vCPUs (AMD EPYC).", "RPBE single points of the bicrystal and the perfect crystal, in our DFT code (32 atoms): 583 s on 8 vCPUs (Intel Xeon).", "RPBE single point of the cleaved cell, in our DFT code (32 atoms): 283 s on 16 vCPUs (AMD EPYC 9755).", "search for the perfect crystal's weakest flat cut, on the learned potential PET-MAD (16 atoms): 25 s on 8 vCPUs (AMD EPYC).", "r²SCAN relaxation and single point of the cleaved cell, in our DFT code (16 atoms): 588 s on 8 vCPUs (Intel Xeon)."]}